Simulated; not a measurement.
{"formula": "WNi5Rh2", "space_group": "C2/m", "property": "plasma frequency and Fermi velocity", "method": {"name": "r²SCAN", "program": "The DFT code and BoltzTraP2 26.3.1", "known_error": "In our tests on 28 metals, its plasma frequencies missed the measured ones by 13% in the median and were mostly too high, most of all in the magnets Fe and FeSn, at 1.7 and 2.6 times the measured."}, "notes": ["BoltzTraP2 interpolated the bands from 6475 irreducible k-points. The sums over the Fermi surface are at 300 K, without spin–orbit coupling. The plasma frequency is Drude's, unscreened. All electrons are taken to have one mean free path λ, which isn't calculated. Correlations that make electrons heavier are left out.", "These are the figures of the magnetic order that is given, and can change much with that order.", "The remaining notes are on the crystal's structure and ground state.", "r²SCAN can give a metal moments that are too large, or that the real one lacks, and can choose the wrong order."], "caution": "The crystal's structure or ground state is in some doubt; see the notes after the results.", "values": {"plasma_frequency_eV": 2.2, "rms_fermi_velocity_1e5_m_per_s": 1.52, "resistivity_times_mean_free_path_1e-16_ohm_m2": 17.9, "lowest_plasma_frequency_eV": 1.93, "highest_plasma_frequency_eV": 2.58, "resistivity_times_mean_free_path_along_best_axis_1e-16_ohm_m2": 14.4, "resistivity_times_mean_free_path_along_worst_axis_1e-16_ohm_m2": 21.7}, "structure": {"cell": {"a": 8.188, "b": 3.607, "c": 7.278, "beta": 116.36}, "sites": [["W", "2a", 0, 0, 0], ["Ni", "2c", 0, 0, 0.5], ["Ni", "4i", 0.2483, 0, 0.8707], ["Ni", "4i", 0.2533, 0, 0.3804], ["Rh", "4i", 0.4991, 0, 0.7495]], "relaxed_in": "r²SCAN", "starting_structure": "a calculated one from the Alexandria database"}, "ground_state": {"method": "r²SCAN", "program": "dft", "energy_above_hull_meV_per_atom": 95, "magnetic_order": "antiferromagnetic", "kind_of_order_is_decided_in_this_method": false}, "notes_on_the_results": {"notes": ["The plasma frequency is 2.58 eV at 11° from a, 2.04 at 11° from the normal to the ab plane and 1.93 along b, with a root mean square of 2.20. On their own k-mesh, these sums have 0.97 states per eV and atom at the Fermi level.", "The resistivity times λ is 14.4 × 10⁻¹⁶ Ω m² at 8° from a, 19.1 along b and 21.7 at 8° from the normal to the ab plane, with a harmonic mean of 17.9.", "The remaining notes are on the crystal's structure and ground state.", "The magnetic order is undecided, since the lowest states are too close to rank with confidence."]}, "run_times": {"this_property": ["r²SCAN single point with band energies, 44 runs (16 atoms, 480 k-points, spin-polarised): from 71 s (bands at 294 k-points) to 3.8 min (bands at 295 k-points) on 16 vCPUs, summing to 95 min.", "BoltzTraP2, band interpolation and Boltzmann transport, 4 runs (16 atoms): from 8 s (26 bands, 112 irreducible k-points) to 36 s (28 bands, 2,236 irreducible k-points) on 4 vCPUs (AMD EPYC), summing to 66 s.", "BoltzTraP2, band interpolation and Boltzmann transport (16 atoms, 28 bands, 6,475 irreducible k-points): 2.4 min on 32 vCPUs (AMD EPYC).", "Together these used 27 vCPU-hours."]}}